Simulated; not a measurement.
{"formula": "CsKYb2Bi2", "space_group": "P4mm", "property": "spin–orbit splittings at the band edges", "method": {"name": "r²SCAN with spin–orbit coupling", "program": "dft", "known_error": "In our tests on 11 semiconductors with no atom heavier than tellurium, r²SCAN's split-off energies were typically 5% under the measured ones (in Carrier and Wei, arXiv:cond-mat/0403409), while its gaps are usually too narrow, and its spin splittings have had only one test against measurement (Sakano et al., arXiv:1205.3005)."}, "notes": ["The bands, and so the gap, were made self-consistent with spin–orbit coupling, with no atom moved.", "The remaining notes are on the crystal's structure and ground state.", "r²SCAN binds trivalent Yb too weakly, by about 0.6 eV for each Yb atom beyond its usual error, and divalent YbCl₂ by 0.4, in our tests against measurement.", "r²SCAN puts ytterbium's filled 4f states too high, so the real gap may be much wider than r²SCAN's.", "With spin–orbit coupling a gap in r²SCAN+rVV10 is usually too narrow, so it needn't be nearer the real one than the gap without."], "values": {"r²SCAN_gap_without_the_coupling_eV": 0.12, "r²SCAN_gap_with_the_coupling_eV": 0.0}, "structure": {"cell": {"a": 5.351, "c": 8.733}, "sites": [["Cs", "1a", 0, 0, 0], ["K", "1b", 0.5, 0.5, 0.2741], ["Yb", "2c", 0.5, 0, 0.6326], ["Bi", "1a", 0, 0, 0.4342], ["Bi", "1b", 0.5, 0.5, 0.8343]], "relaxed_in": "r²SCAN+rVV10", "starting_structure": "a calculated one from the Open Quantum Materials Database"}, "ground_state": {"method": "r²SCAN+rVV10", "program": "dft", "energy_above_hull_meV_per_atom": 13, "magnetic_order": "none"}, "notes_on_the_results": {"notes": ["With the coupling any gap is under 0.05 eV in this functional, so there are no band edges to tell of.", "The remaining notes are on the crystal's structure and ground state.", "Spin–orbit coupling takes the ground state's density of states at the Fermi level from 0.00 to 5.02 per eV per atom."]}, "run_times": {"this_property": ["r²SCAN single point, 2 runs (6 atoms): 7 s (36 k-points) and 14 s (150 k-points) on 4 vCPUs (AMD EPYC).", "r²SCAN single point with band energies, 2 runs (6 atoms, 96 k-points): 13 s (bands at 25 k-points) and 27 s (bands at 71 k-points) on 4 vCPUs (AMD EPYC).", "r²SCAN+SOC single point with band energies (6 atoms, 75 k-points, with a search for the band edges over many further k-points): 17 s on 16 vCPUs (AMD EPYC).", "Together these used 8.6 vCPU-minutes."]}}